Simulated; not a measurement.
{"subject": "Segregation of Zr in place of Al to the Σ5 (310)[001] symmetric tilt boundary of NiAl (CsCl type)", "series": ["Guests in place of Al at the Σ5 (310)[001] symmetric tilt boundary of NiAl (CsCl type), in which the guest changes", "Zr in place of Al at the grain boundaries of NiAl (CsCl type), in which the boundary changes"], "method": "Plane-wave PAW r²SCAN, at a cutoff of 480 eV, with no spin–orbit coupling, zero-point energy or entropy. The periodic cell has 168 sites and one guest for every 0.78 nm² of the boundary, 8.6 Å from its images. Its size is fixed, and its second boundary, whose atoms are held, is 13.1 Å away. The learned potential PET-MAD proposed forms at the boundary from 34 starts. r²SCAN relaxed 4 of those forms, mostly the likeliest to be lowest. The perfect crystal, in a cell of 128 sites, was searched likewise. Throughout, the perfect crystal included, the guest replaces one Al atom. It may prefer another sort of site, which isn't compared here. A guest beside a vacancy wasn't tried, and a large one may lie lower there. Relaxations ran to 0.015 eV/Å, looser than the program's default, on 5 k-points with a Gaussian smearing of 0.25 eV. Each energy is a single point on 28 k-points, at a smearing of 0.15 eV, with a search for lower electronic states, extrapolated to no smearing. In those the program solves a few k-points and interpolates to the rest, which isn't its default, and the search's trials take a coarser mesh. The other cells' meshes are about as dense. The other methods are such single points on r²SCAN's lowest structures, scaled to their own volume of NiAl: PBEsol (360 eV, lengths × 0.9993) and RPBE (360 eV, lengths × 1.0186). Neighbours are an element's atoms up to 1.25 times as far as its nearest. A Bader charge is left out where the program warned that the basins are ill-defined. A segregation energy is a form's energy less that of the guest's lowest form in the perfect crystal, so a negative one means that the boundary binds it. Whether the guest would dissolve or precipitate isn't tested.", "known_errors": "In our tests on 6 cases in conducting compounds, twice the area moved the lowest segregation energy by 0.03 eV on average (3% of the mean size, and at most 0.05 eV), and the change in the work of separation by 0.02 eV on average (2% of the mean size, and at most 0.03 eV). Harder searches on other potentials found a form over 0.05 eV lower, in the bulk or at the boundary, in 1 of 20 random cases, and on the faces in 1 of 20. The wider cells were of NiAl, RuAl and TiN, the searches were in those, ZrN and TaN, and neither had a silicide or an antisite.", "lab_check": "Too few measurements could be compared to pass or fail our segregation energies in conducting compounds. Against the only one, a loosely measured free energy in NiAl, r²SCAN bound the guest too strongly, by 438% of the measured size.", "clean_boundary": {"method": "r²SCAN", "crystal": "CsCl type", "sigma": 5, "disorientation_deg": 36.87, "energy_J_m2": 1.22, "excess_volume_A": 0.39, "work_of_separation_J_m2": 3.52, "roomiest_hole_radius_A": 2.18, "roomiest_hole_radius_in_the_bulk_A": 1.6, "repeat_in_coincidence_cells": 1, "found_by": "A search of 664 trials on interatomic potentials, ranked by the learned PET-MAD, varied the grains' slide, the boundary's number of atoms and its repeat, at the crystal's composition. r²SCAN relaxed the lowest candidates, and this is the lowest of those that ended soundly, or the simplest that ties with it."}, "in_the_perfect_crystal": [{"form": "in place of Al", "r²SCAN": {"site_without_the_guest": {"neighbours": "8 Ni at a mean 2.48 Å and 6 Al at a mean 2.86 Å", "Voronoi_volume_A3": 11.7}, "guest_to_neighbours_A": {"Ni": [2.56, 2.56, 2.56, 2.56, 2.56, 2.56, 2.56, 2.56], "Al": [2.92, 2.92, 2.92, 2.92, 2.92, 2.92]}, "guest_Voronoi_volume_A3": 12.8, "largest_move_of_the_host_A": 0.08, "guest_Bader_charge_e": 1.47}}], "at_the_boundary": [{"form": "in place of Al, 1.9 Å from the plane", "such_places_per_nm2": 7.71, "r²SCAN": {"site_without_the_guest": {"neighbours": "8 Ni at a mean 2.51 Å and 5 Al at a mean 2.89 Å", "Voronoi_volume_A3": 12.5}, "guest_off_that_site_A": 0.46, "guest_to_neighbours_A": {"Ni": [2.52, 2.52, 2.62, 2.62, 2.75, 2.75, 2.8, 2.8], "Al": [2.94, 2.94, 2.95, 2.98, 3.38, 3.38, 3.66]}, "guest_Voronoi_volume_A3": 14.7, "largest_move_of_the_host_A": 0.34, "segregation_energy_eV": -0.99}}, {"form": "in place of Al, on the plane (the roomiest site)", "such_places_per_nm2": 3.86, "r²SCAN": {"site_without_the_guest": {"neighbours": "8 Ni at a mean 2.59 Å and 6 Al at a mean 2.96 Å", "Voronoi_volume_A3": 13.8}, "guest_to_neighbours_A": {"Ni": [2.67, 2.68, 2.68, 2.68, 2.68, 2.68, 2.68, 2.68], "Al": [2.92, 2.92, 2.96, 2.96, 3.09, 3.09]}, "guest_Voronoi_volume_A3": 14.9, "largest_move_of_the_host_A": 0.1, "segregation_energy_eV": -0.84}}, {"form": "in place of Al, 2.9 Å from the plane (the tightest site)", "such_places_per_nm2": 7.71, "r²SCAN": {"site_without_the_guest": {"neighbours": "8 Ni at a mean 2.45 Å and 6 Al at a mean 2.90 Å", "Voronoi_volume_A3": 11.5}, "guest_to_neighbours_A": {"Ni": [2.5, 2.5, 2.54, 2.54, 2.57, 2.57, 2.62, 2.62], "Al": [2.91, 2.92, 2.92, 2.96, 2.98, 3.03]}, "guest_Voronoi_volume_A3": 12.9, "largest_move_of_the_host_A": 0.21, "segregation_energy_eV": -0.22}}, {"form": "in place of Al, 1.3 Å from the plane", "such_places_per_nm2": 7.71, "r²SCAN": {"site_without_the_guest": {"neighbours": "6 Ni at a mean 2.48 Å and 6 Al at a mean 2.79 Å", "Voronoi_volume_A3": 12.9}, "guest_off_that_site_A": 0.31, "guest_to_neighbours_A": {"Ni": [2.54, 2.54, 2.63, 2.63, 2.7, 2.7], "Al": [2.61, 2.92, 2.94, 2.94, 2.95, 2.98]}, "guest_Voronoi_volume_A3": 15.0, "largest_move_of_the_host_A": 0.32, "segregation_energy_eV": -0.1}}], "lowest_form": {"segregation_energy_eV": {"r²SCAN": -0.99, "PBEsol": -0.89, "RPBE": -0.82}, "agreement": "The methods agree on the sign. In r²SCAN, PBEsol and RPBE the boundary binds the guest. They span 0.17 eV, or 17% of the largest."}, "cohesion": {"method": "The cell is parted at the weakest cut that was found for the clean boundary (others may be as weak) by 13 Å of vacuum, with a dipole correction, and relaxed. The change in the work of separation is the guest's energy on the faces less that in its lowest form at the boundary (Rice and Wang's measure), so a positive one strengthens it and a negative one embrittles it. This is ideal brittle parting, with no plasticity, and it matters only as far as the guest gathers there. r²SCAN relaxed 5 of the potential's forms on the faces.", "lab_check": "Too few measurements could be compared to pass or fail our changes to cohesion in conducting compounds. r²SCAN had the right sign for 0 of 2 guests that mechanical tests find to strengthen NiAl's boundaries, or for 2 of 2 with the guest left where the cut finds it. No other compound was checked.", "doubts": ["Some of these results are doubtful; see the notes after them."], "with_the_guest_in_its_lowest_form_on_or_just_under_either_face": {"form": "in place of Al, 0.4 Å beneath the outermost plane of a face that ends in Al and Ni, though open to the vacuum", "r²SCAN": {"site_without_the_guest": {"neighbours": "6 Ni at a mean 2.49 Å and 5 Al at a mean 2.92 Å"}, "guest_off_that_site_A": 0.34, "guest_to_neighbours_A": {"Ni": [2.55, 2.56, 2.68, 2.68, 2.74, 2.74], "Al": [2.94, 2.94, 2.94, 3.09, 3.28]}, "largest_move_of_the_host_A": 0.25, "guest_Bader_charge_e": 1.47, "change_in_work_function_eV": -0.05, "segregation_energy_eV": -1.02}, "change_in_work_of_separation_eV_per_guest": {"r²SCAN": -0.03, "PBEsol": 0.04, "RPBE": 0.06}, "at_this_coverage": {"r²SCAN": {"J_m2": -0.01, "percent_of_the_clean_work": -0.2}}, "agreement": "In RPBE it raises the work of separation of the boundary. In r²SCAN and PBEsol the value is within 0.05 eV of zero. They span 0.09 eV, or 150% of the largest."}, "with_the_guest_left_where_that_cut_finds_it": {"form": "in place of Al, 0.3 Å beyond the outermost plane of a face that ends in Al and Ni", "r²SCAN": {"site_without_the_guest": {"neighbours": "4 Ni at a mean 2.41 Å and 4 Al at a mean 2.88 Å"}, "guest_off_that_site_A": 0.33, "guest_to_neighbours_A": {"Ni": [2.52, 2.52, 2.61, 2.61], "Al": [2.93, 2.93, 3.08, 3.16]}, "largest_move_of_the_host_A": 0.08, "guest_Bader_charge_e": 1.33, "change_in_work_function_eV": -0.35, "segregation_energy_eV": -0.77}, "change_in_work_of_separation_eV_per_guest": {"r²SCAN": 0.22, "PBEsol": 0.31, "RPBE": 0.26}, "at_this_coverage": {"r²SCAN": {"J_m2": 0.05, "percent_of_the_clean_work": 1.3}}, "agreement": "The methods agree on the sign. In r²SCAN, PBEsol and RPBE it raises the work of this parting, which isn't the easiest. They span 0.09 eV, or 29% of the largest."}, "notes_on_the_results": {"doubts": ["In r²SCAN, on the faces, the cell without the guest is magnetic, which may be an artefact."]}}, "structure": {"about": "The lowest form at the boundary, relaxed in r²SCAN, in Å, from the guest outwards. The boundary is normal to z.", "cell": [[8.591, 0.0, 0.0], [0.0, 9.056, 0.0], [0.0, 0.0, 26.144]], "atoms": "Zr 0.00 0.00 0.00; Ni -1.65 1.89 0.20; Ni 1.65 1.89 0.20; Ni -1.52 -1.38 1.63; Ni 1.53 -1.38 1.63; Ni -1.45 0.72 -2.22; Ni 1.45 0.72 -2.22; Ni -1.43 -1.93 -1.43; Ni 1.43 -1.92 -1.44; Al 2.92 -0.16 -0.30; Al -2.92 -0.16 -0.30; Al 0.00 -2.95 0.21; Al 0.00 2.60 -1.47; Ni -1.43 1.48 2.54; Ni 1.43 1.47 2.54; Al 0.00 -1.04 -3.21; Al 0.00 -0.33 3.36; Al 0.00 3.37 1.43; Al -2.88 -2.89 0.22; Al 2.88 -2.89 0.22; Al 0.00 -3.04 2.77; Al 2.91 2.60 -1.59; Al -2.91 2.60 -1.59; Al 0.00 1.61 -4.10; Al 2.85 -1.06 -3.25; Al -2.85 -1.06 -3.25; Al 0.00 -3.76 -2.39; Al -2.88 -0.32 3.40; Al 2.88 -0.32 3.40; Ni 1.48 4.35 -0.59; Ni -1.48 4.35 -0.59; Ni -4.29 1.81 0.21; Ni -4.29 -1.28 1.56; Al -2.89 3.48 1.52; Al 2.89 3.48 1.52; Ni 4.29 0.69 -2.28; Al 0.00 2.37 4.33; Ni -4.29 -1.95 -1.48; Ni 1.42 3.48 -3.31; Ni -1.42 3.48 -3.31; Al -2.89 -3.05 2.79; Al 2.89 -3.05 2.79; Ni -1.44 -2.09 4.46; Ni 1.44 -2.08 4.46; Ni -4.29 1.51 2.58; Ni 1.42 -0.19 -5.06; Ni -1.42 -0.19 -5.06; Al 2.86 1.61 -4.15; Al -2.86 1.61 -4.15; Ni 1.42 -2.85 -4.23; Ni -1.42 -2.85 -4.23; Al 2.86 -3.76 -2.41; Al -2.86 -3.76 -2.41; Ni -1.43 0.58 5.21; Ni 1.43 0.58 5.21; Ni -1.42 4.16 3.49; Ni 1.42 4.16 3.49; Al -2.85 2.38 4.34; Al 2.85 2.38 4.34; Ni -4.30 4.34 -0.56; Al 0.00 -1.19 6.22; Al 0.00 -1.97 -6.03; Ni 4.29 3.52 -3.36; Ni -4.29 -2.09 4.50; Ni 1.42 2.51 -5.94; Ni -1.42 2.51 -5.94; Al 0.00 -3.93 5.33; Ni 4.29 -0.19 -5.06; Ni 4.29 -2.86 -4.23; Al 0.00 4.37 -5.11; Ni -4.29 0.59 5.23; Al 0.00 0.70 -6.87; Ni -4.29 4.15 3.52; Al -2.86 -1.18 6.23; Al 2.86 -1.18 6.23; Al 2.86 -1.97 -6.03; Al -2.86 -1.97 -6.03; Ni 1.42 3.29 6.17; Ni -1.42 3.29 6.17; Al 0.00 1.50 7.06; Al -2.86 -3.94 5.34; Al 2.86 -3.94 5.34; Al 2.85 4.37 -5.12; Al -2.85 4.37 -5.12; Al 2.86 0.70 -6.87; Al -2.87 0.70 -6.87; Ni 4.29 2.52 -5.94; Al 2.86 1.50 7.06; Al -2.86 1.50 7.06; Ni -1.43 -2.98 7.15; Ni 1.43 -2.98 7.15; Ni 1.43 -3.79 -6.91; Ni -1.43 -3.79 -6.91; Ni 1.43 -1.08 -7.88; Ni -1.43 -1.08 -7.88; Ni 1.43 -0.28 8.02; Ni -1.43 -0.28 8.02; Ni 4.30 3.29 6.17; Al 0.00 3.42 -7.77; Ni 4.29 -2.99 7.16; Ni 1.43 1.56 -8.65; Ni -1.44 1.56 -8.65; Al 2.86 3.42 -7.77; Al -2.86 3.42 -7.77; Ni 4.29 -3.80 -6.91; Ni 4.29 -1.08 -7.88; Al 0.00 4.24 7.99; Ni 4.29 -0.28 8.03; Al 0.00 -2.06 8.95; Al 0.00 -2.92 -8.71; Ni 1.43 2.43 8.86; Ni -1.43 2.43 8.86; Al 2.86 4.24 7.99; Al -2.86 4.24 7.99; Al 2.86 -2.06 8.95; Al -2.86 -2.06 8.95; Al 2.86 -2.92 -8.71; Al -2.87 -2.92 -8.71; Al 0.00 -0.22 -9.77; Ni 4.29 1.56 -8.64; Al 0.00 0.64 9.80; Ni 4.29 2.43 8.85; Al 2.86 -0.22 -9.77; Al -2.87 -0.22 -9.77; Al 2.86 0.64 9.80; Al -2.86 0.64 9.80; Ni 1.43 -3.88 9.80; Ni -1.43 -3.88 9.80; Al 0.00 2.49 -10.35; Ni 1.43 4.36 -9.62; Ni -1.44 4.36 -9.62; Ni 1.43 -2.08 -10.44; Ni -1.43 -2.08 -10.44; Ni 1.43 -1.13 10.79; Ni -1.43 -1.13 10.79; Al 2.86 2.49 -10.35; Al -2.87 2.49 -10.35; Al 0.00 3.37 10.68; Ni 4.29 -3.88 9.80; Ni 4.29 4.36 -9.62; Ni 4.29 -2.08 -10.44; Al 2.86 3.37 10.67; Al -2.87 3.37 10.67; Ni 4.29 -1.13 10.79; Ni 1.43 0.79 -11.62; Ni -1.43 0.79 -11.62; Ni 1.43 1.53 11.56; Ni -1.43 1.53 11.56; Al 0.00 -2.96 11.61; Al 0.00 -3.88 -11.62; Al 2.86 -2.96 11.61; Al -2.87 -2.96 11.61; Ni 4.29 0.79 -11.62; Ni 4.29 1.53 11.56; Al 2.86 -3.88 -11.62; Al -2.87 -3.88 -11.62; Al 0.00 -0.22 12.67; Al 2.86 -0.22 12.67; Al -2.87 -0.22 12.67; Ni 1.43 -2.08 -12.80; Ni -1.43 -2.08 -12.80; Al 0.00 2.49 -12.90; Ni 1.43 4.34 12.51; Ni -1.44 4.34 12.52; Al 2.86 2.49 -12.90; Al -2.87 2.49 -12.90; Ni 4.29 -2.08 -12.80; Ni 4.29 4.34 12.51"}, "run_times": ["relaxations with the learned potential PET-MAD, which propose the guest's sites, 3 runs (128 to 168 atoms): 38 to 150 s each on 16 vCPUs (AMD EPYC, Intel Xeon).", "r²SCAN relaxation, 8 runs (128 to 168 atoms): 86 to 213 s each on 8 vCPUs (AMD EPYC).", "r²SCAN single point, with a search for lower electronic states, in the DFT code, 4 runs (128 to 168 atoms): 30 to 98 s each on one H200.", "r²SCAN single point, with a search for lower electronic states, in the DFT code, 5 runs (128 to 168 atoms): 217 to 621 s each on 16 vCPUs (AMD EPYC).", "PBEsol stresses of the perfect crystal, for its lattice, in the DFT code (2 atoms): 5 s on 16 vCPUs (AMD EPYC).", "PBEsol single point, with a search for lower electronic states, in the DFT code, 3 runs (128 to 168 atoms): 56 to 252 s each on 16 vCPUs (AMD EPYC).", "RPBE stresses of the perfect crystal, for its lattice, in the DFT code (2 atoms): 7 s on 16 vCPUs (AMD EPYC).", "RPBE single point, with a search for lower electronic states, in the DFT code, 3 runs (128 to 168 atoms): 63 to 305 s each on 16 vCPUs (AMD EPYC).", "PBEsol single point, with a search for lower electronic states, in the DFT code, 3 runs (168 atoms): 26 to 35 s each on one H200.", "RPBE single point, with a search for lower electronic states, in the DFT code, 4 runs (168 atoms): 21 to 38 s each on one H200.", "r²SCAN relaxation, 2 runs (168 atoms): 24 to 29 s each on one H200.", "r²SCAN relaxation, 5 runs (168 atoms): 459 to 875 s each on 16 vCPUs (AMD EPYC).", "r²SCAN single point, with a search for lower electronic states, in the DFT code, 2 runs (168 atoms): 98 to 107 s each on one H100.", "PBEsol single point, with a search for lower electronic states, in the DFT code (168 atoms): 33 s on one H100."]}